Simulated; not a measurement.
{"formula": "TaCo", "space_group": "P6_3/mmc", "property": "relaxed structure and formation energy", "method": {"name": "r²SCAN", "program": "dft", "known_error": "On magnetic metals in our tests, it missed measured formation enthalpies by 0.08 eV per atom and volumes by 2% on average. Its competing phases and elements may have used any of our builds. Put on one zero, their energies agreed within 0.13 meV per atom in nine of ten, but about one magnetic run in fifty ended in another state."}, "notes": ["A learned potential took the relaxation's first steps, and DFT finished it. No distortion of lower symmetry was looked for, except any that an order of spins or orbitals brings, so the crystal may be unstable against one.", "The values with spin–orbit coupling rest on a further run, with no atom moved and the spins started along c. All the others leave it out.", "The hull is built from a list of measured and predicted phases of these elements, in the same method. Most of those were relaxed by a learned potential and then loosely by DFT, which in a few left the potential's cell as it was.", "In our tests the cohesive energies of 22 transition metals missed by 0.4 eV per atom on average, and a compound carries its elements' errors in proportion.", "The states at the Fermi level are averaged over about 0.1 eV.", "A label such as Ta1 counts that element's sites, in the structure's order.", "The formation energy is relative to bcc Ta and ferromagnetic fcc Co (lower in r²SCAN than its usual form).", "r²SCAN puts the magnetic metals Cr, Fe and Co too low in energy beside many of their compounds, so one that has been made can seem unstable, most of all where that element is among its competing phases. In our tests, the formation energies of CoSb, Co₂P, Zr₂Co, HfCo₂, FeGe, FeSi and Cr₃Si lay about 0.1 to 0.2 eV per atom above measured ones, but those of Pt's alloys with Cr or Fe (CrPt₃, FePt, FePt₃ and Fe₃Pt) lay about as far below."], "caution": "Some of these results are doubtful; see the notes after them.", "structure": {"cell": {"a": 4.98, "c": 7.759}, "sites": [["Ta", "2a", 0, 0, 0], ["Ta", "4f", "1/3", "2/3", 0.0673], ["Co", "6h", 0.8227, 0.6454, 0.25]], "relaxed_in": "r²SCAN", "before_relaxation": {"source": "a calculated one from the Open Quantum Materials Database", "space_group": "P6_3/mmc", "cell": {"a": 5.002, "c": 7.794}, "sites": [["Ta", "2a", 0, 0, 0], ["Ta", "4f", "1/3", "2/3", 0.064], ["Co", "6h", 0.8228, 0.6456, 0.25]]}}, "values": {"formation_energy_eV_per_atom": -0.112, "energy_above_hull_meV_per_atom": 95, "cohesive_energy_eV_per_atom": 6.45, "band_gap_eV": 0.0, "states_at_fermi_level_per_eV_per_atom": 0.82, "unenhanced_sommerfeld_coefficient_mJ_per_K2_per_mol_of_atoms": 1.93, "density_g_per_cm3": 14.34, "volume_Å3_per_atom": 13.88, "magnetic_order": "ferromagnetic", "kind_of_order_is_decided_in_this_method": false, "net_moment_μB_per_formula_unit": 0.51, "formation_energy_with_spin_orbit_eV_per_atom": -0.12, "band_gap_with_spin_orbit_eV": 0.0, "states_at_fermi_level_with_spin_orbit_per_eV_per_atom": 0.84, "dimensions_of_bonding": 3, "is_polar": false, "nearest_neighbours_Å": {"Co–Co": 2.33, "Ta–Co": 2.47}, "neighbours": {"Ta1": "6 Co at 2.47 Å and 6 Ta at 2.92 Å [icosahedron]", "Ta2": "9 Co (3 at 2.81 and 6 at 2.87 Å) and 7 Ta (1 at 2.84, 3 at 2.92 and 3 at 3.06 Å)", "Co": "4 Co (2 at 2.33 and 2 at 2.65 Å) and 8 Ta (2 at 2.47, 2 at 2.81 and 4 at 2.87 Å) [icosahedron]"}, "lowest_mixture_of_other_formulas": [{"formula": "Ta2Co", "space_group": "I4/mcm", "share_of_atoms": 0.5, "formation_energy_eV_per_atom": -0.18, "structure_is_from": "the Materials Project"}, {"formula": "TaCo2", "space_group": "I4/mmm", "share_of_atoms": 0.5, "formation_energy_eV_per_atom": -0.116, "structure_is_by_analogy": true}], "energy_above_that_mixture_meV_per_atom": 36}, "notes_on_the_results": {"notes": ["The crystal lies 95 meV per atom above another structure of this formula, one built by analogy with a form of TaIr, in space group Pm-3m. That structure has a formation energy of −0.207 eV per atom and 14.5 Å³ per atom, and is listed with 12 atoms in its primitive cell. On its own mesh of k-points, that structure's gap is zero in r²SCAN.", "The TaCo₂ in the mixture lies 12 meV per atom below a measured form, which is in space group Fd-3m (COD 1525074).", "The magnetic order is undecided, since the lowest states are too close to rank with confidence. DFT often gives a metal weak moments that the real one lacks, so this one's may not be real."]}, "run_times": {"relaxation_and_ground_state": ["The learned potential PET-OMat, first guess at the structure, which DFT may not use (12 atoms): 8 s on 4 vCPUs (AMD EPYC).", "r²SCAN single point, 33 runs (12 atoms): from 10 s (245 k-points, light settings) to 10 min (245 k-points, spin-polarised, light settings) on 4 vCPUs (Intel Xeon), summing to 80 min.", "r²SCAN single point, 35 runs (12 atoms, spin-polarised): from 17 s (700 k-points) to 2.2 min (245 k-points, light settings) on 16 vCPUs (Intel Xeon), summing to 34 min.", "r²SCAN relaxation, 4 runs (12 atoms, spin-polarised): from 11 s (320 k-points, 5 steps) to 5.4 min (700 k-points, 7 steps) on 16 vCPUs (Intel Xeon), summing to 9.0 min.", "r²SCAN single point with band energies (12 atoms, 700 k-points, bands at 129 k-points, spin-polarised): 25 s on 16 vCPUs (Intel Xeon).", "r²SCAN single point with density of states (12 atoms, 144 k-points, 1,152-point k-mesh for the density of states, spin-polarised): 56 s on 16 vCPUs (Intel Xeon).", "r²SCAN+SOC single point with density of states (12 atoms, 144 k-points, 1,152-point k-mesh for the density of states): 40 s on 16 vCPUs (Intel Xeon).", "Together these used 17 vCPU-hours."]}}